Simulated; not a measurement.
{"material": "amorphous Si₇₈La₁₆B₆ oxynitride with 44% N", "family": "silicate glasses and oxynitrides", "design": {"base": "Si", "second": "B", "second_percent": 6, "third": "La", "third_percent": 16, "fourth": null, "fourth_percent": 0, "nitrogen": 44}, "nominal_atomic_percent": {"B": 2.35, "La": 6.28, "N": 26.74, "O": 34.03, "Si": 30.6}, "method": "The learned potential PET-MAD-S 1.6 cooled 6 melts of about 99 atoms (starting temperature 4000 to 4300 K) at 110 to 120 K/ps, with its pressure corrected to DFT's, to 45% of their starting temperature, and then to 300 K in a few ps. r²SCAN+rVV10 then relaxed each glass's atoms and volume at 0 K. Springs kept the hot anions from pairing. So fast a quench leaves more disorder than a real glass has, and the composition may really crystallise or unmix. VASP then calculated the cells in r²SCAN+rVV10 at one k-point, without spin. A cell counts as relaxed if no force is over 0.15 eV/Å. A learned potential proposes how the ions follow a strain or a field, and directions in which it slides are pinned. That can leave one cell's modulus a fifth too high. The moduli are Voigt's averages, an upper bound. Neighbours are counted within 1.32 times the cation's usual distance to its three nearest anions, and their means are over the cations. The mean bond length averages each kind of bond's median. The formation energy is from the elements' crystals and molecules, whose runs had their own cutoff and k-meshes, with no correction. ε∞ and the Born charges are plain r²SCAN's. The spectrum is VASP's r²SCAN+U, with a U of 3 eV on La's 4f shell, in Dudarev's form. It is of independent electrons on a 2×2×2 mesh, with the empty bands raised by HSE06's shift from r²SCAN+U's levels. Tauc's line is fitted where α is 30,000 to 200,000 per cm, and no gap is given where it ends well below the cells' lowest transitions. The index is at 633 nm, from ε∞ in a finite field, with that spectrum's dispersion.", "check_against_measurements": {"summary": "Against measurements on dense films and bulk glasses of oxides and oxynitrides, this method's mean error, and its root-mean-square error in a change, were: density 1% low and 5% (45 cases); Young's modulus 18% low and 21% (29 cases); index 1% high and 3% (34 cases); dielectric constant κ 3% low and 37% (76 cases); Tauc gap 13% low and 23% (31 cases, and 1 with no value). Over amorphous materials of all sorts, they were 1% high and 2% for 50 bond lengths, and 1% high and 13% for 53 coordination numbers. No formation energy or thermal conductivity was compared. Those cases had no U on La, so the Tauc gap and the index with it haven't been compared with measurements.", "properties": {"density": {"bar": "met", "least_change_taken_as_resolved": "12%"}, "Young's modulus": {"bar": "missed, with an error in a change of 21% (23% among films), against a bar of 11% and 64% for predicting no change", "least_change_taken_as_resolved": "26%"}, "refractive index": {"bar": "missed, with an error in a change of 4.1% among films, against a bar of 3.5% and 19% for predicting no change", "least_change_taken_as_resolved": "7%"}, "dielectric constant κ": {"bar": "missed, with an error in a change of 37% (45% among films), against a bar of 15% and 90% for predicting no change", "least_change_taken_as_resolved": "45%"}, "Tauc gap": {"bar": "missed, with an error in a change of 23%, against a bar of 9% and 39% for predicting no change", "least_change_taken_as_resolved": "26%"}, "mean bond length": {"bar": "missed, with an error in a change of 2.7% among films, against a bar of 2% and 22% for predicting no change", "least_change_taken_as_resolved": "4%"}, "mean coordination number": {"bar": "missed, with an error in a change of 13% (15% among films), against a bar of 10% and 69% for predicting no change", "least_change_taken_as_resolved": "17%"}}}, "density_g_per_cm3": {"mean": 3.415, "standard_error": 0.049, "cells": 6}, "youngs_modulus_gpa": {"mean": 117.887, "standard_error": 8.94, "cells": 6}, "refractive_index": {"mean": 1.827, "standard_error": 0.015, "cells": 3}, "static_dielectric_constant": {"mean": 9.364, "standard_error": 0.458, "cells": 3}, "tauc_gap_ev": {"mean": 4.773, "standard_error": 0.055, "cells": 3}, "mean_coordination": {"mean": 4.361, "standard_error": 0.029, "cells": 6}, "mean_bond_length_angstrom": {"mean": 1.89, "standard_error": 0.005, "cells": 6}, "formation_energy_ev_per_atom": {"mean": -2.166, "standard_error": 0.007, "cells": 6}, "reuss_lower_bound_on_youngs_modulus_gpa": 111.933, "neighbours": {"B": {"N": {"number": 1.857, "median_distance_angstrom": 1.432}, "O": {"number": 1.071, "median_distance_angstrom": 1.399}}, "La": {"N": {"number": 2.973, "median_distance_angstrom": 2.598}, "O": {"number": 3.703, "median_distance_angstrom": 2.541}}, "N": {"B": {"number": 0.164, "median_distance_angstrom": 1.432}, "La": {"number": 0.692, "median_distance_angstrom": 2.598}, "Si": {"number": 2.403, "median_distance_angstrom": 1.729}}, "O": {"B": {"number": 0.074, "median_distance_angstrom": 1.399}, "La": {"number": 0.678, "median_distance_angstrom": 2.541}, "Si": {"number": 1.713, "median_distance_angstrom": 1.64}}, "Si": {"N": {"number": 2.099, "median_distance_angstrom": 1.729}, "O": {"number": 1.901, "median_distance_angstrom": 1.64}}}, "spectrum": {"note": "Near and below the gap it includes the defect states that so fast a quench leaves.", "photon_energy_ev": [3.8, 4.3, 4.8, 5.3, 5.8, 6.3, 6.8, 7.3, 7.8], "epsilon_2": [0.032, 0.031, 0.062, 0.152, 0.426, 0.815, 1.385, 1.905, 2.309]}, "notes_on_the_results": {"remarks": ["Cell 3 gave no response to a field. Its gap in r²SCAN is under 0.25 eV, which is too narrow for a finite field.", "HSE06's highest filled and lowest empty levels at Γ, which may be a defect's, lie 4.33, 4.60, 0.30, 4.44 eV apart in the cells. It puts the six levels on each side of the gap 0.93 eV further apart, on average, than r²SCAN+U does.", "Tauc's line is fitted to the cells' mean r²SCAN+U spectrum of independent electrons, raised by that much, where α is 30,000 to 200,000 cm⁻¹. α first reaches 10,000 cm⁻¹ at 4.90 eV and 100,000 cm⁻¹ at 6.10 eV, in the mean spectrum without one cell whose r²SCAN+U gap is under 1 eV and under half of the widest cell's.", "The cells' own indices are 1.847, 1.798, 1.837, and those cells' mean density is 3.395 g/cm³."]}, "run_times": ["melt and quench on the learned potential PET-MAD-S 1.6, 6 runs (97 to 102 atoms): 4,440 to 7,670 s each on 4 vCPUs (AMD EPYC, Intel Xeon).", "r²SCAN+rVV10 relaxation in VASP, 6 runs (97 to 102 atoms): 271 to 3,839 s each on 16 vCPUs (AMD EPYC, Intel Xeon).", "r²SCAN response to a field in VASP, 3 runs (97 to 102 atoms): 876 to 1,918 s each on 16 vCPUs (AMD EPYC, Intel Xeon).", "r²SCAN+rVV10 force constants in VASP, 3 runs (97 to 102 atoms): 470 to 972 s each on 16 vCPUs (Intel Xeon).", "r²SCAN+rVV10 elastic constants in VASP, 6 runs (97 to 102 atoms): 795 to 2,296 s each on 16 vCPUs (AMD EPYC, Intel Xeon).", "HSE06 levels in VASP, 4 runs (97 to 102 atoms): 176 to 962 s each on 16 vCPUs (AMD EPYC, Intel Xeon).", "r²SCAN response to a field in VASP, with no result: 133 s on 16 vCPUs (AMD EPYC).", "r²SCAN+U levels in VASP, 4 runs (97 to 102 atoms): 125 to 193 s each on 4 vCPUs (AMD EPYC, Intel Xeon).", "r²SCAN+U optical spectrum in VASP, 4 runs (97 to 102 atoms): 687 to 947 s each on 16 vCPUs (AMD EPYC, Intel Xeon)."]}